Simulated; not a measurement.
{"formula": "Ag3F2", "space_group": "I4/mmm", "property": "Bader charges", "method": {"name": "r²SCAN, with Bader's analysis of the density", "program": "our DFT code", "known_error": "In our tests on over 100 crystals, our DFT code's and VASP's mean charges of an element differed by 0.01 e in the median, and by about 0.3 e at most, in perchlorates, where our DFT code's match a calculation with all the electrons."}, "notes": ["Sites are numbered by element in the order of the structure's list, and are given only where an element's atoms differ by 0.05 e or more.", "A Bader charge is not an oxidation state: in a salt it's usually smaller, and in an alloy it also counts how the atoms share the space.", "Our own script averages the atoms' charges, and gives any maximum of the density on a bond between two like atoms of a non-metal or metalloid to those atoms.", "Electrons between the atoms, as in an electride, count as an atom's unless the density has a maximum there."], "caution": "The crystal's structure or ground state is in some doubt; see the notes after the results.", "structure": {"cell": {"a": 2.915, "c": 16.456}, "sites": [["Ag", "2a", 0, 0, 0], ["Ag", "4e", 0, 0, 0.1892], ["F", "4e", 0, 0, 0.4063]], "relaxed_in": "r²SCAN", "starting_structure": "a calculated one from the Alexandria database"}, "values": {"mean_charges_e": {"Ag": 0.5, "F": -0.75}, "charges_of_unlike_sites_e": {"Ag1": 0.72, "Ag2": 0.39}, "mean_basin_volumes_Å3": {"Ag": 16.0, "F": 10.9}}, "ground_state": {"method": "r²SCAN", "program": "our DFT code", "energy_above_hull_meV_per_atom": 34, "magnetic_order": "none"}, "notes_on_the_results": {"notes": ["The remaining notes are on the crystal's structure and ground state.", "The crystal's relaxation moved far from the starting structure.", "The crystal's relaxation began in space group C2/m with 5 atoms in the primitive cell, and ended within 0.03 Å of the higher symmetry of space group I4/mmm.", "Another structure of this formula, one from our own calculations in space group C2/m, lies 31 meV per atom below the crystal."]}, "run_times": {"this_property": ["Our DFT code, r²SCAN single point with Bader charges (5 atoms, 1,323 k-points): 27 s on 4 vCPUs (AMD EPYC)."]}}